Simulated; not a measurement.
{"formula": "KPbMnCl5", "space_group": "C2/c", "property": "altermagnetism and spin splitting", "method": {"name": "r²SCAN+U+rVV10 (U = 1.7 eV on Mn)", "program": "dft", "known_error": "Its classing of a given order agreed with a second analysis for all 137 antiferromagnets in our tests, so it is as sure as the calculated order and structure."}, "notes": ["These values belong to the calculated collinear order, which may well not be the real one, and another order would have others.", "The values leave out spin–orbit coupling.", "The remaining notes are on the crystal's structure and ground state.", "In our tests on five chlorides and bromides, the gap in r²SCAN with a U was up to 1.5 eV too narrow.", "With spin–orbit coupling a gap in r²SCAN+U+rVV10 is usually too narrow, so it needn't be nearer the real one than the gap without.", "r²SCAN+U+rVV10 can choose the wrong magnetic order, or give one to a crystal that really has none."], "structure": {"cell": {"a": 8.909, "b": 12.293, "c": 9.737, "beta": 112.25}, "sites": [["K", "4e", 0, 0.3575, 0.25], ["Pb", "4a", 0, 0, 0], ["Mn", "4e", 0, 0.6831, 0.25], ["Cl", "4e", 0, 0.1102, 0.25], ["Cl", "8f", 0.1368, 0.2064, 0.6364], ["Cl", "8f", 0.1657, 0.4327, 0.9455]], "relaxed_in": "r²SCAN+U+rVV10 (U = 1.7 eV on Mn)", "starting_structure": "a calculated one from the Alexandria database"}, "values": {"is_altermagnet": false, "largest_spin_moment_within_a_sphere_μB": 4.34}, "ground_state": {"method": "r²SCAN+U+rVV10", "program": "dft", "energy_above_hull_meV_per_atom": 87, "magnetic_order": "antiferromagnetic"}, "notes_on_the_results": {"notes": ["In the calculated order, spins are opposed in all of the Mn–Mn pairs at 5.46 Å and in all at 6.63 Å. The real crystal's pattern can be another.", "It isn't an altermagnet, since an inversion takes one spin's atoms to the other's, which makes the two spins' bands the same at every k-point. None of the orders that were searched is one."]}}